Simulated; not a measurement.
{"property": "core-level binding energies and their shifts (XPS)", "surface": "fluorinated wurtzite ZnO(10-10), with 11.9 F per nm²", "species": "RuO4 (ruthenium tetroxide), adsorbed whole. 1 of its O is bonded to 1 Zn of the surface.", "structure_from": "r²SCAN+rVV10 in our DFT code relaxed it, after a search with a learned potential. It's the lowest structure found in which the adsorbate stays whole, and its reactions, which may lead lower, weren't searched for. In that functional it lies at -0.73 eV from the clean slab and the free adsorbate.", "series": ["Core levels after adsorption of compounds of Ru on fluorinated wurtzite ZnO(10-10), with 11.9 F per nm², changing the ligands", "Core levels after adsorption of RuO4 on fluorinated crystalline oxides, changing the oxide", "Core levels after adsorption of RuO4 on wurtzite ZnO(10-10), changing how the surface is ended"], "slab": "The slab was cut from the bulk crystal, with 4 bilayers, of which the lowest 2 are held. Some of the top layer's O were each exchanged for two F, at places that were sought with the learned potential PET-MAD and ranked in r²SCAN+rVV10. That layer is an oxyfluoride, with about a quarter of the F below the surface. Its back has the same ending, which is held too. Here its cell has 32 F, 64 Zn, 52 O and Ru in all, on 1.34 nm², which makes 0.75 of the added species per nm². The clean face is metastable, as a rearranged form of a slab of 144 atoms lies about 1.6 eV lower in r²SCAN+rVV10.", "definition": "A binding energy is the energy that takes one electron out of that atom's core shell, with the other electrons relaxed and the nuclei held, as in the main line of an X-ray photoelectron spectrum (XPS). It counts from the clean face's vacuum level, with the substrate's own lines held where they are on the clean face, as spectra are aligned in practice. A measured spectrum counts from the sample's Fermi level, and so lies several eV lower, so it's the distances between the lines here, the substrate's included, that compare with one. A shift is this line less the other, so that a positive one is a higher binding energy. Its initial-state part is the change in the depth of the shell's Kohn–Sham level without a hole, and its final-state part is the rest, which is negative where the hole is better screened. Satellites, multiplets and vibrations are left out.", "method": "Plane-wave PAW DFT in VASP 6.6.1, in r²SCAN, HSE06 and PBEsol, all on that one structure, with a cutoff of 450 eV, real-space projectors, Gaussian smearing of 0.05 eV, the Γ point, and the Coulomb kernel cut off across the vacuum. The PAW files are F, Zn, O and Ru. Each energy is the difference of two self-consistent total energies, with and without the hole (ΔSCF). The hole is spherical and has no spin, and the rest of the core is frozen. The runs have no spin. The electron leaves the slab. Our own classical correction turns the thin slab, with a hole in every cell, into a thick solid with one hole. It treats the hole as a charge in a layered dielectric (after Komsa and Pasquarello, Phys. Rev. Lett. 110, 095505, 2013), whose permittivity is the slab's own answer to a field in r²SCAN. With a hole the bands' fillings are held, with few or no empty bands, so VASP's warnings of too few bands and of their order are expected. The energy is minimised until a step gains under 3 meV, or for at most 16 steps (twice, if those still gain over 30), in PBEsol from the ground state's orbitals, and then in each other functional from the last one's. That aims at the state which grows out of the ground state, though where the hole pulls an empty level down, electrons can drift into it. Charges are Bader's, from critic2, and count the hole's own. They're only a rough guide to a shift, since a hole makes its atom's basin swell, and the border between two atoms of one element moves easily. So a species' gain of Bader electrons overstates what the hole draws from the slab, most of all where its atom is bonded to the surface. A bond here is a distance within about 0.4 Å of the sum of two covalent radii.", "scale": "The calculation gives only differences, so each functional is made to match one measured line of each element, which no shift depends on: Ru 3d5/2 at 280 eV from the Fermi level in ruthenium (as given by the X-Ray Data Booklet), with HSE06 made to match r²SCAN on RuCp2 gas instead; O 1s at 539.9 eV in H2O gas (as given by Ozaki et al., 2016); Zn 2p3/2 at 1021.8 eV from the Fermi level in zinc (as given by the X-Ray Data Booklet), with HSE06 made to match r²SCAN on ZnMe2 gas instead. ", "known_errors": "Our lab check was on OH, water and small molecules on oxides, half of them on TiO₂. r²SCAN missed 14 measured shifts between two lines of one element in one sample by 0.30 eV on average, or 11% of their mean size (HSE06 by 0.31 eV and PBEsol by 0.29 eV), and by 1.1 at most, and had the right sign in 14 of the 14 of 0.2 eV or more. It missed 4 distances between lines of unlike elements by 0.34 eV on average, or 0.16% (HSE06 by 0.26 eV and PBEsol by 0.53 eV), and by 0.5 at most. That met our own marks. It had no case like this one, with such a species on this sort of substrate, so these values' errors may be larger. A transition metal's own line in a compound is less sure: r²SCAN missed 6 measured shifts of Ti, Cr, Fe and Co between gases by 0.45 eV on average, or 18% (HSE06 by 0.30 eV). The scale of Ru and Zn is set in a metallic crystal, and carries over to other materials less well. On such scales r²SCAN's binding energies of gases were off from measurements by -0.1 to +0.1 eV for Sn, -1.2 to -0.3 eV for Ti, -1.1 to -0.3 eV for Cr, +0.3 to +0.4 eV for Fe and +0.2 to +0.9 eV for Co (at most 0.3%), and no other element was tested. A distance between such a line and another element's has that error too, and shifts between like compounds should be surer. On the molecules by which we chose the PAW files, r²SCAN's shifts differed on average from those of all-electron PySCF, whose whole core relaxes, by 0.34 eV for Ru (5%; 3 molecules; 0.07 eV in the final-state part alone), 0.03 eV for O (2%; 8 molecules; 0.05 eV in the final-state part alone) and 0.14 eV for Zn (6%; 3 molecules; 0.29 eV in the final-state part alone). In tests on a few insulators and semiconductors, a line moved by 0.03 eV on average and 0.16 at most with the holes twice as far apart, at the same coverage (21 holes, in PBEsol); by 0.03 eV on average and 0.10 at most with a thicker slab (9 holes, in PBEsol); by 0.01 eV on average and 0.08 at most with a finer k-mesh (15 holes, in PBEsol); by 0.03 eV on average and 0.13 at most with a cutoff of 600 eV and exact projectors (9 holes, in r²SCAN). Between our thin slabs of one compound, the distance of the substrate's own lines from each other varies by up to about 0.4 eV (0.7 in SrTiO₃). No shift of a surface species from a free molecule was checked against measurements, and such a one also has the error of the face's vacuum level. The lines are for this coverage, and include the field of the species in the other cells. In three PBEsol tests outside metals, a quarter of the coverage moved a line by 0.14 to 0.37 eV, or 14 to 27% of the species' change to the vacuum level. A line also depends on its structure: bonds 0.02 Å shorter moved one molecule's Hf 4f by 0.22 eV.", "substrate": {"about": "Its own lines are of a hole on one atom near the clean slab's middle, which is only 6 Å under its outermost atoms, moved by their initial-state shifts to the mean of that element's atoms there.", "binding_energy_eV": {"Zn 2p3/2": {"r²SCAN": 1027.9, "HSE06": 1028.14, "PBEsol": 1027.7}, "O 1s": {"r²SCAN": 537.17, "HSE06": 537.24, "PBEsol": 537.19}}, "standard_deviation_of_those_atoms'_levels_in_r²SCAN_eV": {"Zn": 0.08, "O": 0.09}, "electronic_permittivity_in_the_slab's_middle_in_r²SCAN": 4.3, "change_of_the_vacuum_level_from_the_clean_face's_in_r²SCAN_eV": -0.3}, "lines": [{"line": "Ru 3d5/2", "atom": "Ru1", "which_is": "Ru in RuO4, bonded to 4 O", "atoms_like_it_with_itself": 1, "bond_lengths_ang": {"O": [1.67, 1.67, 1.71, 1.72]}, "height_over_the_clean_face's_outermost_heavy_atom_ang": 0.7, "binding_energy_eV": {"r²SCAN": null, "HSE06": null, "PBEsol": null}}, {"line": "O 1s", "atom": "O2", "which_is": "O in RuO4, bonded to Ru, and to Zn of the surface", "atoms_like_it_with_itself": 1, "bond_lengths_ang": {"Ru": [1.71], "surface Zn": [2.13]}, "height_over_the_clean_face's_outermost_heavy_atom_ang": 0.0, "rerun": "So r²SCAN and HSE06 were run again from r²SCAN's own ground state, which stops sooner, with less of that transfer, and those are the values here. Where a transfer is real, the first value may be the better one. PBEsol's correction for the images takes the new dipole too. At first r²SCAN gave 537.87 eV.", "doubt": "Its energy was slow to settle, probably as electrons drifted into a level that the hole pulls down. So every functional's value may include some or all of that transfer, and a measured line may be split, or lie higher. ", "binding_energy_eV": {"r²SCAN": 538.19, "HSE06": 538.49, "PBEsol": 538.13}, "shifts": [{"from": "the substrate's own line", "eV": {"r²SCAN": 1.02, "HSE06": 1.24, "PBEsol": 0.94}, "initial-state_part_in_r²SCAN_eV": 1.77, "final-state_part_in_r²SCAN_eV": -0.75}, {"from": "free RuO4's O bonded to Ru", "eV": {"r²SCAN": -1.12, "HSE06": -0.89, "PBEsol": -1.29}, "initial-state_part_in_r²SCAN_eV": 1.05, "final-state_part_in_r²SCAN_eV": -2.17}], "in_r²SCAN": {"bader_charge_without_and_with_the_hole_e": [-0.66, -0.51], "species'_gain_of_bader_electrons_with_the_hole": 0.6, "correction_for_the_hole's_images_already_included_eV": 2.56}}, {"line": "O 1s", "atom": "O3", "which_is": "O in RuO4, bonded to Ru", "atoms_like_it_with_itself": 3, "bond_lengths_ang": {"Ru": [1.67]}, "height_over_the_clean_face's_outermost_heavy_atom_ang": 2.0, "rerun": "So r²SCAN and HSE06 were run again from r²SCAN's own ground state, which stops sooner, with less of that transfer, and those are the values here. Where a transfer is real, the first value may be the better one. PBEsol's correction for the images takes the new dipole too. At first r²SCAN gave 537.76 eV.", "doubt": "Its energy was slow to settle, probably as electrons drifted into a level that the hole pulls down. So every functional's value may include some or all of that transfer, and a measured line may be split, or lie higher. ", "binding_energy_eV": {"r²SCAN": 538.1, "HSE06": 538.58, "PBEsol": 538.0}, "shifts": [{"from": "the substrate's own line", "eV": {"r²SCAN": 0.93, "HSE06": 1.33, "PBEsol": 0.81}, "initial-state_part_in_r²SCAN_eV": 1.95, "final-state_part_in_r²SCAN_eV": -1.02}, {"from": "free RuO4's O bonded to Ru", "eV": {"r²SCAN": -1.21, "HSE06": -0.8, "PBEsol": -1.41}, "initial-state_part_in_r²SCAN_eV": 1.23, "final-state_part_in_r²SCAN_eV": -2.44}], "in_r²SCAN": {"bader_charge_without_and_with_the_hole_e": [-0.48, -0.36], "species'_gain_of_bader_electrons_with_the_hole": 0.63, "range_of_the_like_atoms'_initial-state_shifts_from_this_one_eV": [-0.26, 0.02], "correction_for_the_hole's_images_already_included_eV": 2.58}}, {"line": "Zn 2p3/2", "atom": "Zn4", "which_is": "surface Zn bonded to 2 O and 2 F, and to O of the species", "atoms_like_it_with_itself": 1, "bond_lengths_ang": {"O": [1.89, 2.14], "F": [1.96, 2.03], "species O": [2.13]}, "height_over_the_clean_face's_outermost_heavy_atom_ang": -1.0, "binding_energy_eV": {"r²SCAN": 1028.04, "HSE06": 1028.25, "PBEsol": 1027.81}, "shifts": [{"from": "the substrate's own line", "eV": {"r²SCAN": 0.14, "HSE06": 0.12, "PBEsol": 0.11}, "initial-state_part_in_r²SCAN_eV": -0.2, "final-state_part_in_r²SCAN_eV": 0.34}], "in_r²SCAN": {"bader_charge_without_and_with_the_hole_e": [1.42, 2.02], "correction_for_the_hole's_images_already_included_eV": 2.59}}], "agreement_of_the_functionals": {"shifts_whose_sign_they_agree_on": 5, "shifts_whose_sign_they_disagree_on": 0, "their_mean_span": "0.37 eV, or 42% of the shifts' mean size"}, "clean_face's_top_atoms'_binding_energies_in_r²SCAN_eV": ["Zn bonded to 2 O and 2 F, 1.2 Å deep: 1028.17", "O bonded to 3 Zn, 1.8 Å deep: 536.53", "Zn bonded to 3 F and O, 1.4 Å deep: 1028.73", "Zn bonded to 3 O and F, 2.6 Å deep: 1027.94", "O bonded to 4 Zn, 2.6 Å deep: 536.99"], "structure": {"about": "In Å, with z along the outward normal. The atoms with lines are numbered, and the rest of the species and the slab's nearest atoms follow.", "cell_ang": [[12.903, 0.0, 0.0], [0.0, 10.392, 0.0], [0.0, 0.0, 25.0]], "atoms": ["Ru1 0.00 0.00 0.00", "O2 1.43 0.70 -0.60", "O3 -0.50 0.85 1.35", "Zn4 1.43 2.54 -1.68", "O 0.36 -1.55 0.51", "O -1.31 -0.06 -1.11", "O 1.09 4.26 -2.40", "F 3.10 2.71 -0.67", "F -0.50 2.36 -1.09", "O 2.67 1.57 -3.13", "Zn -2.21 1.99 -1.97", "Zn -0.53 -0.69 -3.39", "F -2.28 -1.47 -2.95", "O 0.95 -1.24 -2.41", "F -0.56 -3.53 -1.26", "F -0.81 1.32 -3.54", "Zn 4.30 2.07 -2.04", "Zn 1.25 -3.06 -1.86", "Zn 2.42 -0.35 -3.20", "Zn 2.59 4.86 -3.36", "F 2.78 -3.09 -0.66", "F -3.61 2.07 -0.63", "Zn -0.44 4.55 -3.36", "F 4.32 4.04 -2.72", "Zn -3.98 -0.40 -3.33", "Zn -2.29 -3.31 -2.07", "Zn 2.62 2.14 -5.01", "O -3.73 1.50 -3.21"]}, "run_times": ["the ground state of a slab in VASP, in PBEsol and then r²SCAN and then HSE06, with its answer to a field (149 atoms): 2,834 s on 16 vCPUs (AMD EPYC).", "a core hole of a slab in VASP, in PBEsol and then r²SCAN and then HSE06, 4 runs (149 atoms): 3,265 to 8,488 s each on 16 vCPUs (AMD EPYC, Intel Xeon).", "a core hole of a slab in VASP, in r²SCAN and then HSE06, 3 runs (149 atoms): 4,889 to 5,917 s each on 16 vCPUs (AMD EPYC)."]}